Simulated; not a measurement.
{"formula": "KH", "space_group": "Fm-3m", "property": "Seebeck coefficient against doping and temperature", "of": {"carriers": "electrons"}, "method": {"name": "Boltzmann equation at a constant relaxation time, on HSE06's bands with spin–orbit coupling, as our own script fitted them to its levels and r²SCAN's", "program": "The DFT code and BoltzTraP2 26.3.1", "known_error": "In our only tests with gaps over 1 eV in r²SCAN, on three oxides and TiCoSb, whose gaps reach 2.2 eV, it fell short of all 14 measured coefficients, typically by a third."}, "notes": ["BoltzTraP2 interpolated the bands from 172 k-points that symmetry leaves distinct, and misses further points near the edges by about 1 meV.", "Each mass is that of one parabolic band with as many electrons and the same conductivity or Seebeck coefficient.", "While one sign of carrier conducts, the coefficient depends on how the relaxation time changes with energy, and not on its length. The second set of values has scattering in proportion to the density of states, which in doped crystals missed measurements by more, nearly always falling short, and sometimes had the wrong sign.", "The highest power factor is sought among the dopings of 10¹⁷ to 10²¹ per cm³ that give the coefficient the carriers' own sign, and leave the Fermi level within 0.5 eV of the gap.", "Doping only moves the Fermi level in the static crystal's bands, which is crude at 10²¹ per cm³. Phonon drag and polarons are left out, and whether the crystal can be so doped or so heated isn't calculated.", "The remaining notes are on the crystal's structure and ground state.", "The gap in r²SCAN is typically 20 to 30% too narrow, by our tests."], "caution": "The crystal's structure or ground state is in some doubt; see the notes after the results.", "values": {"net_doping_per_cm3": [1e+18, 1e+19, 1e+20, 1e+21], "seebeck_coefficient_microvolt_per_K": {"300 K": [-536, -339, -156, -42], "600 K": [-626, -428, -236, -81], "900 K": [-679, -481, -286, -115]}, "seebeck_coefficient_with_scattering_by_density_of_states_microvolt_per_K": {"300 K": [-486, -292, -119, -25], "600 K": [-578, -381, -192, -52], "900 K": [-630, -432, -239, -78]}, "conductivity_over_relaxation_time_1e18_per_ohm_m_s": {"300 K": [0.054, 0.54, 5.4, 51], "600 K": [0.053, 0.53, 5.3, 50], "900 K": [0.052, 0.52, 5.2, 49]}, "fermi_level_above_the_conduction_band_bottom_eV": {"300 K": [-0.1, -0.04, 0.04, 0.25], "600 K": [-0.25, -0.13, 0.01, 0.24], "900 K": [-0.42, -0.24, -0.05, 0.23]}, "conductivity_mass_in_electron_masses": {"300 K": [0.52, 0.52, 0.52, 0.56], "600 K": [0.53, 0.53, 0.53, 0.56], "900 K": [0.54, 0.54, 0.55, 0.57]}, "seebeck_mass_in_electron_masses": {"300 K": [1.4, 1.4, 1.4, 1.4], "600 K": [1.4, 1.4, 1.4, 1.4], "900 K": [1.4, 1.4, 1.4, 1.4]}, "highest_power_factor_over_relaxation_time_1e10_W_per_m_K2_s": {"300 K": 13, "600 K": 37, "900 K": 66}, "doping_at_that_power_factor_per_cm3": {"300 K": 1e+20, "600 K": 4e+20, "900 K": 7e+20}, "seebeck_coefficient_at_that_power_factor_microvolt_per_K": {"300 K": -130, "600 K": -134, "900 K": -134}, "gap_of_these_bands_eV": 4.5}, "structure": {"cell": {"a": 5.658}, "sites": [["K", "4a", 0, 0, 0], ["H", "4b", 0.5, 0.5, 0.5]], "relaxed_in": "r²SCAN", "starting_structure": "a measured one from the Crystallography Open Database"}, "ground_state": {"method": "r²SCAN", "program": "dft", "energy_above_hull_meV_per_atom": 0, "magnetic_order": "none"}, "notes_on_the_results": {"notes": ["The bands are r²SCAN's, corrected by a fit to HSE06's own levels at 58 k-points. Near the edges the fit misses a point that is left out of it by about 1 meV, on average.", "The bands have a gap of 4.50 eV, against a gap of 3.88 eV in r²SCAN with spin–orbit coupling.", "Within 0.3 eV of their bottom, the conduction bands have minima at L (4 valleys). Valleys with a barrier of under 15 meV between them count as one.", "The remaining notes are on the crystal's structure and ground state.", "Learned potentials relaxed some other structures of this formula and put them higher, and DFT didn't calculate them, so one may still be lower."]}, "run_times": {"this_property": ["r²SCAN+SOC single point with band energies, 4 runs (2 atoms, 6×6×6 k-mesh): from 3 s (bands at 35 k-points) to 7 s (bands at 68 k-points) on 4 vCPUs, summing to 21 s.", "Gaussian-process model of a hybrid's correction to the bands, 3 runs: 1 to 2 s each on 4 vCPUs (AMD EPYC), summing to 4 s.", "HSE06+SOC single point with band energies, 2 runs (2 atoms, 5×5×5 k-mesh, light settings): 4 s (bands at 28 k-points) and 7 s (bands at 20 k-points) on 16 vCPUs.", "BoltzTraP2, band interpolation and Boltzmann transport (2 atoms, 2 bands, 172 irreducible k-points): 5 s on 4 vCPUs (AMD EPYC).", "BoltzTraP2, band interpolation and search for valleys (2 atoms, 2 bands, 172 irreducible k-points): 3 s on 4 vCPUs (AMD EPYC).", "Together these used 5.1 vCPU-minutes."]}}